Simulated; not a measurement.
{"formula": "RhSnSbO6", "space_group": "P4_2nm", "property": "spin–orbit splittings at the band edges", "method": {"name": "r²SCAN with spin–orbit coupling", "program": "dft", "known_error": "In our tests on 11 semiconductors with no atom heavier than tellurium, r²SCAN's split-off energies were typically 5% under the measured ones (in Carrier and Wei, arXiv:cond-mat/0403409), while its gaps are usually too narrow, and its spin splittings have had only one test against measurement (Sakano et al., arXiv:1205.3005)."}, "notes": ["The bands, and so the gap, were made self-consistent with spin–orbit coupling, with no atom moved.", "Coordinates of k are in the reciprocal axes of the conventional cell.", "The remaining notes are on the crystal's structure and ground state.", "In our tests on compounds of Rh, Ir, Pd, Pt or Au with oxygen or a halogen, the gap in r²SCAN was typically 30 to 50% narrower than HSE06's, which may itself be too wide."], "caution": "Some of these results are doubtful; see the notes after them.", "values": {"r²SCAN_gap_without_the_coupling_eV": 1.3, "r²SCAN_gap_with_the_coupling_eV": 1.31, "valence_top_at": "near k = (0.5, 0.46, 0.5)", "conduction_bottom_at": "Γ", "valence_spin_splitting_meV": 9, "valence_spin_splitting_coefficient_α_eV_Å": 0.08, "conduction_spin_splitting_meV": 0, "conduction_spin_splitting_coefficient_α_eV_Å": "under 0.05"}, "structure": {"cell": {"a": 4.673, "c": 9.451}, "sites": [["Rh", "2a", 0, 0, 0], ["Sn", "2a", 0, 0, 0.3331], ["Sb", "2a", 0, 0, 0.6657], ["O", "4c", 0.1891, 0.1891, 0.8299], ["O", "4c", 0.193, 0.193, 0.5037], ["O", "4c", 0.1972, 0.1972, 0.1659]], "relaxed_in": "r²SCAN", "starting_structure": "a calculated one from the Alexandria database"}, "ground_state": {"method": "r²SCAN", "program": "dft", "energy_above_hull_meV_per_atom": 2, "magnetic_order": "none"}, "notes_on_the_results": {"notes": ["r²SCAN's gap with the coupling, 1.31 eV, is well under HSE06's with spin–orbit coupling, 2.65, which can make the spin splittings many times too large.", "Without the coupling, neither edge is a threefold level that lies clear of the other bands, so no split-off energy is given.", "Spins at the valence edge: the band's two branches lie 9.3 meV apart. The edge lies 0.056 Å⁻¹ from A, where time reversal makes them meet, and 2.7 meV higher than the band there. Near A they part by 2αk, with a linear coefficient α of 0.08 eV Å across [0 0 1] and next to nothing along it. The spins circle round the point at right angles to k, in Rashba's pattern. Their component along any one axis makes up at most 50% of their squared length, with each direction of k weighted by its splitting squared. Rashba's pattern makes up 100% of the spins' squared length, with the same weights.", "Spins at the conduction edge: the band's two branches lie within 1 meV of each other. Near Γ they have no splitting that is linear in k, or one with a coefficient under 0.05 eV Å."]}, "run_times": {"this_property": ["r²SCAN+SOC single point with band energies (18 atoms, 75 k-points, with a search for the band edges over many further k-points): 48 s on 16 vCPUs (AMD EPYC)."]}}